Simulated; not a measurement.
{"material": "amorphous C₄₃Si₃₉N₁₈ at 2.708 g/cm³", "family": "covalent amorphous films", "design": {"base": "C", "second": "N", "second_percent": 18, "third": "Si", "third_percent": 39, "fourth": null, "fourth_percent": 0, "packing": 96}, "nominal_atomic_percent": {"C": 43.0, "N": 18.0, "Si": 39.0}, "method": "One cell of this glass, which learned potentials quenched from the melt and DFT then relaxed. One cell's values scatter about the glass's. Springs hindered gas molecules from forming while it was hot, and where there is Si they also hinder any O from bonding to C or H. The density is an input. So fast a quench leaves far more dangling bonds than a real film has, and the composition may really crystallise or unmix. VASP then calculated the cells in r²SCAN+rVV10 at one k-point, without spin. A cell counts as relaxed if no force is over 0.15 eV/Å. A learned potential proposes how the ions follow a strain or a field, and directions in which it slides are pinned. That can leave one cell's modulus a fifth too high. The moduli are Voigt's averages, an upper bound. Neighbours are counted within 0.4 Å of the sum of their covalent radii but not across four-membered rings, and their means are over the atoms other than hydrogen. The mean bond length averages each kind of bond's median, and leaves out bonds to hydrogen. The formation energy is from the elements' crystals and molecules, whose runs had their own cutoff and k-meshes, with no correction. The electrons' responses are plain r²SCAN's. The spectrum is of independent electrons on a finer mesh, with the empty bands raised by HSE06's shift. The index is at 633 nm, from ε∞ in a finite field, with that spectrum's dispersion. A defect's absorption can pull a cell's index below √ε∞.", "check_against_measurements": {"summary": "Against measurements on deposited films, at their measured densities, this method's mean error, and its root-mean-square error in a change, were: Young's modulus 15% high and 31% (9 cases, and 4 with no value); index 31% high and 76% (10 cases, and 7 with no value); dielectric constant κ 4% low and 23% (13 cases, and 1 with no value). Over amorphous materials of all sorts, they were 1% high and 2% for 50 bond lengths, and 1% high and 13% for 53 coordination numbers. The index did no better than predicting no change. No formation energy or thermal conductivity was compared.", "properties": {"Young's modulus": {"bar": "missed, with an error in a change of 31%, against a bar of 22% and 143% for predicting no change", "least_change_taken_as_resolved": "37%"}, "dielectric constant κ": {"bar": "missed, with an error in a change of 23%, against a bar of 15% and 40% for predicting no change", "least_change_taken_as_resolved": "27%"}, "mean bond length": {"bar": "missed, with an error in a change of 2.7% among films, against a bar of 2% and 22% for predicting no change", "least_change_taken_as_resolved": "4%"}, "mean coordination number": {"bar": "missed, with an error in a change of 13% (15% among films), against a bar of 10% and 69% for predicting no change", "least_change_taken_as_resolved": "17%"}}, "failed": {"refractive index": "an error in a change of 76%, against a bar of 3.5% and 18% for predicting no change"}}, "atoms_in_the_cell": {"C": 43, "N": 18, "Si": 39}, "density_g_per_cm3": 2.708, "youngs_modulus_gpa": 249.939, "mean_coordination": 3.56, "mean_bond_length_angstrom": 1.806, "formation_energy_ev_per_atom": -0.014, "pressure_gpa": -4.179, "static_dielectric_constant": 12.403, "refractive_index": 2.58, "bulk_modulus_gpa": 152.306, "shear_modulus_gpa": 101.891, "electronic_dielectric_constant": 8.142, "hse06_gap_between_levels_at_gamma_ev": 1.004, "failures": [], "structure_from_the_learned_potential": {"cubic_cell_side_angstrom": 10.455, "positions_angstrom": {"C": [[9.356, 4.564, 2.61], [5.355, 1.535, 1.315], [6.69, 5.912, 10.064], [2.123, 4.981, 2.66], [0.28, 6.954, 1.345], [9.367, 7.063, 6.749], [1.421, 0.842, 7.571], [5.801, 8.098, 0.209], [7.58, 1.018, 3.414], [2.069, 1.778, 4.881], [3.795, 3.294, 7.208], [6.127, 8.068, 5.181], [4.355, 3.982, 5.93], [6.854, 9.295, 5.763], [6.906, 7.053, 0.358], [4.255, 5.516, 0.445], [4.551, 5.294, 5.571], [10.107, 2.733, 0.253], [1.118, 2.146, 3.931], [0.846, 3.855, 7.09], [3.683, 9.891, 9.311], [8.981, 2.01, 6.611], [2.861, 2.266, 9.846], [7.81, 7.424, 1.355], [10.306, 1.494, 10.146], [8.793, 7.668, 7.866], [8.687, 1.897, 3.068], [0.371, 6.317, 10.349], [2.446, 9.876, 10.145], [1.207, 7.431, 7.624], [7.803, 1.526, 6.133], [0.276, 6.67, 6.694], [6.357, 3.87, 3.594], [1.332, 4.435, 8.455], [2.145, 8.969, 0.712], [4.332, 4.393, 1.392], [8.931, 4.652, 5.531], [9.868, 10.147, 5.102], [6.738, 6.801, 4.979], [2.112, 8.41, 6.926], [2.871, 7.927, 1.344], [6.361, 1.869, 6.378], [3.212, 4.544, 2.087]], "N": [[8.985, 4.265, 8.785], [6.167, 4.239, 8.334], [7.32, 3.211, 0.564], [8.974, 10.29, 8.077], [3.558, 9.301, 4.203], [4.746, 1.366, 4.089], [4.912, 6.906, 2.928], [6.209, 9.658, 8.184], [3.725, 5.299, 9.592], [1.411, 7.655, 4.013], [5.911, 9.531, 2.648], [9.969, 9.06, 10.194], [5.703, 1.749, 9.211], [10.363, 9.696, 2.616], [4.919, 7.175, 7.975], [9.232, 7.243, 3.857], [4.008, 0.119, 6.475], [7.683, 0.09, 0.329]], "Si": [[10.334, 8.6, 4.037], [0.38, 8.84, 1.187], [0.002, 4.409, 9.766], [1.552, 1.079, 9.511], [7.441, 4.382, 9.527], [6.945, 9.101, 1.285], [10.104, 0.511, 6.856], [10.26, 0.816, 3.514], [7.745, 9.127, 7.54], [5.033, 8.487, 3.689], [4.265, 1.24, 10.096], [1.787, 6.847, 2.452], [0.731, 4.069, 3.521], [10.153, 7.761, 9.084], [0.431, 5.074, 5.691], [9.179, 6.494, 2.257], [1.779, 6.174, 9.003], [5.434, 2.744, 4.912], [3.488, 0.465, 4.826], [9.156, 0.038, 9.806], [5.768, 3.321, 1.776], [7.996, 0.04, 4.937], [8.887, 3.088, 1.564], [5.616, 5.659, 4.024], [2.606, 8.158, 5.165], [6.711, 1.501, 0.117], [4.509, 7.035, 6.297], [8.315, 3.759, 3.969], [2.074, 2.439, 6.651], [3.001, 3.752, 8.897], [4.499, 7.211, 1.242], [5.538, 2.731, 7.81], [5.831, 0.766, 2.874], [8.494, 6.457, 5.26], [5.383, 5.726, 8.816], [2.808, 10.007, 7.584], [5.115, 8.672, 9.048], [5.709, 0.048, 6.714], [9.361, 3.705, 7.133]]}}, "structure_relaxed_by_dft": {"cubic_cell_side_angstrom": 10.455, "positions_angstrom": {"C": [[9.346, 4.602, 2.646], [5.365, 1.564, 1.293], [6.794, 5.909, 9.92], [2.108, 5.022, 2.79], [0.292, 6.96, 1.428], [9.28, 7.118, 7.006], [1.434, 0.838, 7.547], [5.808, 8.041, 0.145], [7.601, 0.998, 3.407], [2.081, 1.796, 4.852], [3.828, 3.262, 7.192], [6.231, 8.143, 5.056], [4.353, 3.911, 5.888], [6.905, 9.286, 5.737], [6.882, 7.009, 0.224], [4.268, 5.388, 0.425], [4.529, 5.217, 5.52], [10.11, 2.677, 0.281], [1.127, 2.176, 3.919], [0.9, 3.871, 7.136], [3.703, 9.922, 9.301], [9.01, 2.01, 6.631], [2.855, 2.275, 9.833], [7.99, 7.473, 1.058], [10.322, 1.454, 10.146], [8.587, 7.577, 8.115], [8.691, 1.981, 3.167], [0.104, 6.265, 10.427], [2.451, 9.86, 10.136], [1.292, 7.595, 7.41], [7.84, 1.503, 6.154], [0.234, 6.635, 6.984], [6.386, 3.879, 3.594], [1.389, 4.515, 8.481], [2.188, 8.966, 0.702], [4.265, 4.391, 1.504], [8.924, 4.715, 5.618], [9.892, 10.175, 5.103], [6.708, 6.832, 5.031], [2.1, 8.518, 6.825], [2.925, 7.891, 1.331], [6.393, 1.855, 6.326], [3.196, 4.527, 2.268]], "N": [[9.075, 4.189, 8.822], [6.326, 4.231, 8.185], [7.332, 3.252, 0.571], [8.99, 10.227, 8.059], [3.607, 9.311, 4.11], [4.748, 1.36, 4.017], [5.005, 6.872, 2.882], [6.166, 9.663, 8.126], [4.09, 5.04, 9.594], [1.387, 7.693, 4.031], [5.937, 9.518, 2.535], [9.937, 9.042, 10.263], [5.718, 1.797, 9.187], [10.396, 9.732, 2.635], [4.895, 7.136, 7.905], [9.173, 7.299, 3.933], [4.028, 0.144, 6.409], [7.655, 0.096, 0.245]], "Si": [[10.316, 8.656, 4.052], [0.429, 8.88, 1.206], [0.061, 4.341, 9.848], [1.569, 1.07, 9.477], [7.518, 4.357, 9.482], [6.952, 9.137, 1.161], [10.115, 0.492, 6.854], [10.263, 0.841, 3.52], [7.711, 9.105, 7.539], [5.081, 8.493, 3.584], [4.279, 1.256, 10.071], [1.825, 6.868, 2.483], [0.677, 4.115, 3.565], [9.209, 7.517, 9.924], [0.414, 5.088, 5.747], [9.195, 6.509, 2.337], [1.134, 6.38, 8.78], [5.47, 2.698, 4.867], [3.503, 0.471, 4.758], [9.173, 0.009, 9.783], [5.777, 3.331, 1.806], [8.03, 0.068, 4.924], [8.891, 3.095, 1.61], [5.636, 5.634, 4.014], [2.649, 8.218, 5.064], [6.714, 1.546, 0.1], [4.428, 6.922, 6.253], [8.326, 3.781, 4.022], [2.107, 2.441, 6.671], [3.055, 3.778, 8.899], [4.516, 7.121, 1.19], [5.59, 2.731, 7.752], [5.899, 0.763, 2.834], [8.49, 6.535, 5.405], [5.477, 5.68, 8.701], [2.863, 10.066, 7.565], [5.083, 8.661, 8.998], [5.723, 0.062, 6.646], [9.403, 3.688, 7.168]]}}, "run_times": ["melt and quenches on learned NEPs in LAMMPS, and an anneal on PET-MAD-S 1.6, 6 runs (100 atoms): 4,548 to 4,763 s each on 4 vCPUs (AMD EPYC).", "r²SCAN+rVV10 relaxation in VASP, 6 runs (100 atoms): 381 to 805 s each on 16 vCPUs (AMD EPYC).", "r²SCAN response to a field in VASP, 4 runs (100 atoms): 1,232 to 2,646 s each on 16 vCPUs (AMD EPYC).", "r²SCAN+rVV10 force constants in VASP, 4 runs (100 atoms): 436 to 599 s each on 16 vCPUs (AMD EPYC, Intel Xeon).", "r²SCAN+rVV10 elastic constants in VASP, 6 runs (100 atoms): 691 to 897 s each on 16 vCPUs (AMD EPYC, Intel Xeon).", "HSE06 levels in VASP, 4 runs (100 atoms): 82 to 111 s each on 16 vCPUs (AMD EPYC, Intel Xeon).", "r²SCAN optical spectrum in VASP, 4 runs (100 atoms): 312 to 583 s each on 16 vCPUs (AMD EPYC, Intel Xeon)."]}